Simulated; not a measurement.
{"series": "Exchange of Cp in WCp2H2 with a co-reactant, in the gas", "what_changes": "the co-reactant", "about": "These values are gathered from the members' own records, and the series may have further members that aren't given here. A pair of members is compared in the methods that have both. The methods disagree on it if two put it in opposite orders, each by more than any stated margin, and it's otherwise too close to tell if one is within that margin. Signs are counted likewise. A percentage is null where the mean size is within the margin. Agreement between methods doesn't show that they're right.", "quantities": [{"quantity": "the reaction's enthalpy at 298 K, in kJ/mol", "methods_and_checks": ["Single points, in Gaussian bases, on PBE0-D3(BJ) structures, with shared vibrational and spin–orbit terms. CCSD(T) is in a triple-zeta basis, with MP2's correction to quadruple zeta. A member may never have been made. The check that follows covers only the members that are marked as within it. On 30 measured exchange enthalpies (nearly all the mean, per ligand, of replacing all of a centre's halides, methyls or hydrides with HF or water), ωB97M-V is off by a mean of 5 kJ/mol (11%), and passes the marks that were set beforehand."], "members": [{"member": "H2, which leaves H on the centre and gives H–Cp", "note": "ωB97M-V's reaction energy is 29 kJ/mol below CCSD(T)'s 356 (both electronic), so the main value is unsure. The methods disagree on the spin of WCpH3: the singlet is lower in ωB97M(2). Every value is for the triplet. Its own record has more doubts.", "ωB97M-V": 324.5, "PBE0-D3(BJ)": 328.7, "r²SCAN-D4": 325.1, "ωB97M(2)": 373.9, "CCSD(T)": 353.9}, {"member": "HF, which leaves F on the centre and gives H–Cp", "ωB97M-V": 120.8, "PBE0-D3(BJ)": 127.8, "r²SCAN-D4": 105.2, "ωB97M(2)": 151.7, "CCSD(T)": 132.5}, {"member": "NH3, which leaves NH2 on the centre and gives H–Cp", "ωB97M-V": 200.4, "PBE0-D3(BJ)": 202.8, "r²SCAN-D4": 187.8, "ωB97M(2)": 225.8, "CCSD(T)": 205.0}, {"member": "H2O, which leaves OH on the centre and gives H–Cp", "ωB97M-V": 146.0, "PBE0-D3(BJ)": 152.8, "r²SCAN-D4": 134.0, "ωB97M(2)": 174.0, "CCSD(T)": 155.3}], "agreement": {"margin": 4.0, "all methods": {"on_each_member's_sign": {"agree": 4, "disagree": 0}, "on_each_pair's_order": {"agree": 6, "disagree": 0}}, "PBE0-D3(BJ) against ωB97M-V": {"on_each_member's_sign": {"agree": 4, "disagree": 0}, "on_each_pair's_order": {"agree": 6, "disagree": 0}, "mean_difference": 5.1, "mean_absolute_difference_as_percent_of_the_mean_size": 2.6, "mean_absolute_difference_in_changes_between_members_as_percent_of_their_mean_size": 2.5}, "r²SCAN-D4 against ωB97M-V": {"on_each_member's_sign": {"agree": 4, "disagree": 0}, "on_each_pair's_order": {"agree": 6, "disagree": 0}, "mean_difference": -9.9, "mean_absolute_difference_as_percent_of_the_mean_size": 5.2, "mean_absolute_difference_in_changes_between_members_as_percent_of_their_mean_size": 7.4}, "ωB97M(2) against ωB97M-V": {"on_each_member's_sign": {"agree": 4, "disagree": 0}, "on_each_pair's_order": {"agree": 6, "disagree": 0}, "mean_difference": 33.4, "mean_absolute_difference_as_percent_of_the_mean_size": 16.9, "mean_absolute_difference_in_changes_between_members_as_percent_of_their_mean_size": 11.3}, "CCSD(T) against ωB97M-V": {"on_each_member's_sign": {"agree": 4, "disagree": 0}, "on_each_pair's_order": {"agree": 6, "disagree": 0}, "mean_difference": 13.7, "mean_absolute_difference_as_percent_of_the_mean_size": 6.9, "mean_absolute_difference_in_changes_between_members_as_percent_of_their_mean_size": 11.5}}}, {"quantity": "the saddle point's enthalpy over the separate reactants at 298 K, in kJ/mol", "methods_and_checks": ["Single points, in Gaussian bases, on PBE0-D3(BJ) structures, with shared vibrational and spin–orbit terms. CCSD(T) is in a triple-zeta basis, with MP2's correction to quadruple zeta. A member may never have been made. The check that follows covers only the members that are marked as within it. A check on 9 measured activation energies (of β-hydride elimination from alkyls of B, Al and Ga, and of the decay of SiH4, Si2H6 and GeH4) missed its marks, as only 5 gave a saddle in PBE0. With ωB97M-V added for such saddles, 9 of the same cases give one, and ωB97M-V is off by a mean of 10 kJ/mol (6.3%), and most on Si2H6, whose saddle lies under its products. Its changes between like molecules are 83% off, and too few are clear for a verdict. Any complex of the two reactants isn't calculated here. Where a Lewis acid meets a base such as NH3 or H2O, the barrier from their complex can be higher by 100 kJ/mol or more."], "members": [{"member": "HF, which leaves F on the centre and gives H–Cp", "ωB97M-V": 157.1, "PBE0-D3(BJ)": 144.9, "r²SCAN-D4": 123.9, "ωB97M(2)": 156.5, "CCSD(T)": 160.5}, {"member": "NH3, which leaves NH2 on the centre and gives H–Cp", "note": "In enthalpy the saddle lies below the separate products, so parting those takes more than this barrier.", "ωB97M-V": 200.3, "PBE0-D3(BJ)": 172.9, "r²SCAN-D4": 155.0, "ωB97M(2)": 197.7, "CCSD(T)": 191.3}, {"member": "H2O, which leaves OH on the centre and gives H–Cp", "ωB97M-V": 179.4, "PBE0-D3(BJ)": 160.5, "r²SCAN-D4": 137.8, "ωB97M(2)": 180.4, "CCSD(T)": 177.1}], "agreement": {"margin": 4.0, "all methods": {"on_each_member's_sign": {"agree": 3, "disagree": 0}, "on_each_pair's_order": {"agree": 3, "disagree": 0}}, "PBE0-D3(BJ) against ωB97M-V": {"on_each_member's_sign": {"agree": 3, "disagree": 0}, "on_each_pair's_order": {"agree": 3, "disagree": 0}, "mean_difference": -19.5, "mean_absolute_difference_as_percent_of_the_mean_size": 10.9, "mean_absolute_difference_in_changes_between_members_as_percent_of_their_mean_size": 35.2}, "r²SCAN-D4 against ωB97M-V": {"on_each_member's_sign": {"agree": 3, "disagree": 0}, "on_each_pair's_order": {"agree": 3, "disagree": 0}, "mean_difference": -40.0, "mean_absolute_difference_as_percent_of_the_mean_size": 22.4, "mean_absolute_difference_in_changes_between_members_as_percent_of_their_mean_size": 28.0}, "ωB97M(2) against ωB97M-V": {"on_each_member's_sign": {"agree": 3, "disagree": 0}, "on_each_pair's_order": {"agree": 3, "disagree": 0}, "mean_difference": -0.733, "mean_absolute_difference_as_percent_of_the_mean_size": 0.8, "mean_absolute_difference_in_changes_between_members_as_percent_of_their_mean_size": 8.3}, "CCSD(T) against ωB97M-V": {"on_each_member's_sign": {"agree": 3, "disagree": 0}, "on_each_pair's_order": {"agree": 3, "disagree": 0}, "mean_difference": -2.63, "mean_absolute_difference_as_percent_of_the_mean_size": 2.7, "mean_absolute_difference_in_changes_between_members_as_percent_of_their_mean_size": 28.7}}}]}